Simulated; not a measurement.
{"formula": "Y2Pd2Sn", "space_group": "Immm", "property": "Bader charges", "method": {"name": "r²SCAN, with Bader's analysis of the density", "program": "our DFT code", "known_error": "In our tests on over 100 crystals, our DFT code's and VASP's mean charges of an element differed by 0.01 e in the median, and by about 0.3 e at most, in perchlorates, where our DFT code's match a calculation with all the electrons."}, "notes": ["A Bader charge is not an oxidation state: in a salt it's usually smaller, and in an alloy it also counts how the atoms share the space.", "Our own script averages the atoms' charges, and gives any maximum of the density on a bond between two like atoms of a non-metal or metalloid to those atoms.", "Electrons between the atoms, as in an electride, count as an atom's unless the density has a maximum there.", "The values leave out spin–orbit coupling."], "caution": "The crystal's structure or ground state is in some doubt; see the notes after the results.", "values": {"mean_charges_e": {"Y": 1.68, "Pd": -1.29, "Sn": -0.78}, "mean_basin_volumes_Å3": {"Y": 16.2, "Pd": 24.5, "Sn": 28.6}}, "structure": {"cell": {"a": 4.541, "b": 5.885, "c": 8.228}, "sites": [["Y", "4i", 0, 0, 0.2958], ["Pd", "4g", 0, 0.2746, 0], ["Sn", "2b", 0, 0.5, 0.5]], "relaxed_in": "r²SCAN", "starting_structure": "a calculated one from the Alexandria database"}, "ground_state": {"method": "r²SCAN", "program": "our DFT code", "energy_above_hull_meV_per_atom": 19, "magnetic_order": "none"}, "notes_on_the_results": {"notes": ["The remaining notes are on the crystal's structure and ground state.", "The crystal lies 19 meV per atom above another structure of this formula, one built by analogy with a form of Ce₂Pd₂Sn, in space group P4/mbm."]}, "run_times": {"this_property": ["Our DFT code, r²SCAN single point with Bader charges (5 atoms, 864 k-points): 24 s on 4 vCPUs (Intel Xeon)."]}}